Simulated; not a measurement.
{"formula": "Ba2MnNbS6", "space_group": "Fm-3m", "property": "magnetic ground state among collinear orders", "method": {"name": "r²SCAN", "program": "dft", "known_error": "On metals of V to Ni other than oxides and halides in our tests, it told rightly whether a magnet has a net moment or is an antiferromagnet in 82 of 96, made strong magnets' net moments 14% too large on average, and gave moments to 13 of 22 that have no magnetic order. Its competing phases and elements may have used any of our builds. Put on one zero, their energies agreed within 0.13 meV per atom in nine of ten, but about one magnetic run in fifty ended in another state."}, "notes": ["The moments are spins alone, and a site's is that within a sphere whose radius is about 0.4 of its atom's shortest bond.", "Plain r²SCAN's moments in the antiferromagnetic metals that we tested were about right where the measured ones are large, but 1 to 2 μB too high where those are about 2 μB or less. Plain r²SCAN also gives moments, small or large, to many metals that have no magnetic order.", "Without a U, r²SCAN can turn an insulating sulfide or selenide with moments into a metal, as r²SCAN did GaV₄S₈ in our tests, though most such metals had no gap in HSE06 either."], "caution": "Some of these results are doubtful; see the notes after them.", "structure": {"cell": {"a": 9.712}, "sites": [["Ba", "8c", 0.25, 0.25, 0.25], ["Mn", "4a", 0, 0, 0], ["Nb", "4b", 0.5, 0.5, 0.5], ["S", "24e", 0.2495, 0, 0]], "relaxed_in": "r²SCAN", "starting_structure": "a calculated one from the Open Quantum Materials Database"}, "values": {"magnetic_order": "antiferromagnetic", "kind_of_order_is_decided_in_this_method": true, "net_moment_μB_per_formula_unit": 0.0, "site_moments_μB": {"Mn": [3.75, -3.75], "Nb": [0.03, -0.03]}, "list_of_orders": [{"order": "the ground state's order (spins opposed in 2/3 of the Mn–Mn pairs at 6.87 Å)", "energy_meV_per_magnetic_atom": -21}, {"order": "parallel spins", "energy_meV_per_magnetic_atom": 0}, {"order": "spins opposed in half of the Mn–Mn pairs at 6.87 Å", "energy_meV_per_magnetic_atom": 235}]}, "ground_state": {"method": "r²SCAN", "program": "dft", "energy_above_hull_meV_per_atom": 74}, "notes_on_the_results": {"notes": ["By their coarse meshes of k-points, the list's energies can be several meV off.", "Spins are opposed in 2/3 of the Mn–Mn pairs at 6.87 Å and in none at 9.71 Å. The spins form alternating (100) layers, 4.9 Å apart. With its spins parallel, the net moment is 4.17 μB per formula unit, which counts the spin outside the spheres too.", "This is the lowest state found from seven collinear starts. The list's distances and energies, per Mn, are from rougher runs with fewer k-points, on the structure relaxed from parallel spins. With the full k-points, and relaxed only where that promised a gain, this state lies 22 meV per Mn below parallel spins. Relaxing this order promised next to no gain, so its structure is the one to which the parallel start relaxed."]}}